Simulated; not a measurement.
{"series": "Ru(CH2CHCHCH2)(PhEt)* → Ru(PhEt)* + CH2CHCHCH2* (PhEt is ethylbenzene, C8H10) on Ru(10-15)", "what_changes": "the layer that covers the face", "about": "These values are gathered from the members' own records, and the series may have further members that aren't given here. A pair of members is compared in the methods that have both. The methods disagree on it if two put it in opposite orders, each by more than any stated margin, and it's otherwise too close to tell if one is within that margin. Signs are counted likewise. A percentage is null where the mean size is within the margin. Agreement between methods doesn't show that they're right.", "quantities": [{"quantity": "the top above the free molecule, in eV", "methods_and_checks": ["Plane-wave PAW DFT. rev-vdW-DF2 made the structures and vibrations, from starts that learned potentials proposed, and r²SCAN+rVV10, optB88-vdW and RPBE are single points on those structures. optB88-vdW is close kin to rev-vdW-DF2, so their agreement shows little. RPBE has no dispersion, so it binds large fragments too weakly, to the slab and to each other. A star marks what is adsorbed. Energies are electronic, with no zero-point energy unless they say so. PET-MAD ran with D3 dispersion. A covered cell keeps its whole layer, and no barrier to getting through that is counted. Against 15 barriers of small molecules on Ru, Rh, Ir and NiAl, derived from measurements (three are those of functionals that match molecular beams, one of them RPBE), the mean absolute error was 0.41 eV (46% of the mean size) in rev-vdW-DF2, 0.50 (55%) in r²SCAN+rVV10, 0.35 (39%) in optB88-vdW and 0.16 (18%) in RPBE. On average rev-vdW-DF2 put the 7 from the gas 0.56 eV (77%) too low, the 5 splittings on the surface 0.29 eV (31%) too low and the 3 recombinations 0.28 eV (22%) too high. In rev-vdW-DF2, 29 differences between them of over 0.2 eV (0.87 on average) were 58% off, and 86% had the right sign. So rev-vdW-DF2 missed our pass mark (0.2 eV and 25%, with differences under 50% off and 85% right in sign). RPBE met it. Trends between faces are barely tested. No measured case had a halogen, a precursor or a large ligand, or was on Mo or a silicide. That check is of clean faces. Among spectators only two values were checked, water's binding among O on Ru and CO's barrier to burning among O on Rh (with 0.44 of a layer, against the measured 0.5), and the mean absolute error was 0.18 eV (20% of the mean size) in rev-vdW-DF2, 0.33 (37%) in r²SCAN+rVV10, 0.18 (21%) in optB88-vdW and 0.27 (30%) in RPBE. These are too few for a pass."], "members": [{"member": "none", "rev-vdW-DF2": -5.03, "r²SCAN+rVV10": -5.51, "optB88-vdW": -4.98, "RPBE": -2.35}, {"member": "PhEt*, 2 in the cell, or 1.2 a nm² (PhEt is ethylbenzene, C8H10)", "note": "Its own record lists doubts.", "r²SCAN+rVV10": -4.68, "optB88-vdW": -4.22, "RPBE": -1.21}, {"member": "CO*, 10 in the cell, or 5.9 a nm²", "note": "On the lowest proposed path DFT found no saddle, and its start relaxed straight to the products. Its own record lists doubts.", "rev-vdW-DF2": -4.3, "r²SCAN+rVV10": -4.91, "optB88-vdW": -4.28, "RPBE": -0.25}, {"member": "NH*, 10 in the cell, or 5.9 a nm²", "note": "Its own record lists doubts. ", "rev-vdW-DF2": -2.38, "r²SCAN+rVV10": -2.73, "optB88-vdW": -2.49, "RPBE": 0.62}, {"member": "O*, 10 in the cell, or 5.9 a nm²", "note": "Its own record lists doubts. ", "rev-vdW-DF2": -2.9, "r²SCAN+rVV10": -3.35, "optB88-vdW": -2.94, "RPBE": 0.11}, {"member": "H*, 20 in the cell, or 11.8 a nm²", "note": "Its own record lists doubts.", "rev-vdW-DF2": -2.59, "r²SCAN+rVV10": -3.06, "optB88-vdW": -2.41, "RPBE": 0.37}]}]}